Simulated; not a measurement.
{"formula": "Ru2Rh", "space_group": "C2/m", "property": "Mössbauer parameters", "of": {"nucleus": "99Ru"}, "method": {"name": "r²SCAN", "program": "dft", "known_error": "In our tests its isomer shifts missed 11 measured ones by 0.06 mm/s on average, of a range of 1.9."}, "notes": ["The parameters are for atoms at rest. Velocities are for the γ ray of 89.4 keV. The coupling is eQVzz, for the excited level's tabulated quadrupole moment Q of +231 mb (Stone, IAEA, INDC(NDS)-0833, 2021). A site's number counts its element's sites in the structure's order.", "The isomer shift is against Ru metal, from the density at the nucleus by a straight line that is fitted to the measured shifts of 11 sites. Four of those are complex ions, which we calculated in salts of our own choice. We haven't compared this nucleus's calculated couplings with measured ones."], "caution": "The crystal's structure or ground state is in some doubt; see the notes after the results.", "structure": {"cell": {"a": 9.766, "b": 2.703, "c": 6.345, "beta": 103.64}, "sites": [["Ru", "4i", 0.1419, 0, 0.0293], ["Ru", "4i", 0.1975, 0, 0.6416], ["Rh", "4i", 0.4729, 0, 0.6958]], "relaxed_in": "r²SCAN", "starting_structure": "a calculated one from the Alexandria database"}, "values": {"sites": {"Ru1": {"isomer_shift_mm_per_s": 0.0, "quadrupole_coupling_mm_per_s": 0.03, "Vzz_1e21_V_per_m2": 0.42, "asymmetry": 0.53, "Vzz_axis": "along b (towards a neighbouring Ru)"}, "Ru2": {"isomer_shift_mm_per_s": -0.02, "quadrupole_coupling_mm_per_s": 0.1, "Vzz_1e21_V_per_m2": 1.25, "asymmetry": 0.75, "Vzz_axis": "at 26° to its shortest bond (to Rh)"}}, "mean_isomer_shift_mm_per_s": -0.01}, "ground_state": {"method": "r²SCAN", "program": "dft", "energy_above_hull_meV_per_atom": 14, "magnetic_order": "none"}, "notes_on_the_results": {"notes": ["By Löwdin's projections, Ru1's d orbitals hold 7.17 electrons, and dxy + dx²−y² − (dxz + dyz)/2 − dz² is −0.02, with z along the axis of Vzz; Ru2's d orbitals hold 7.18 electrons, and dxy + dx²−y² − (dxz + dyz)/2 − dz² is +0.02, with z along the axis of Vzz. These counts move charge from anions to cations, so they compare only between sites with like neighbours, and to about 0.03 electron. A positive imbalance makes Vzz more positive, but uneven p orbitals, which aren't counted, often outweigh it.", "The remaining notes are on the crystal's structure and ground state.", "The crystal lies 14 meV per atom above another structure of this formula, one from Alexandria in space group Cmcm."]}, "run_times": {"this_property": ["r²SCAN single point with electric field gradients, 2 runs (6 atoms): 12 s (2,450 k-points) and 29 s (5,400 k-points) on 16 vCPUs (AMD EPYC).", "r²SCAN single point (6 atoms, 1,152 k-points): 37 s on 4 vCPUs (AMD EPYC).", "Together these used 13 vCPU-minutes."]}}